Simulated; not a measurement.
{"formula": "KLa(CO3)2", "space_group": "C2/c", "property": "effective masses", "method": {"name": "r²SCAN without spin–orbit coupling or phonons, as the bare bands' conductivity masses, averaged over each edge's carriers at 300 K", "program": "The DFT code and BoltzTraP2 26.3.1"}, "notes": ["A carrier's mass is the harmonic mean over directions.", "The distance to the next band is the least at one k-point, among the states within 0.1 eV of the edge.", "Coordinates of k are in the reciprocal axes of the conventional cell.", "The remaining notes are on the crystal's structure and ground state.", "The gap in r²SCAN is typically 20 to 30% too narrow, by our tests."], "caution": "Some of these results are doubtful; see the notes after them.", "values": {"electron_mass_mₑ": 3.5, "electron_masses_by_direction_mₑ": {"at 17° from the normal to the bc plane": 2.3, "along b": 2.4, "at 17° from c": 43}, "electron_density_of_states_mass_mₑ": 6.0, "effective_density_of_conduction_states_at_300_K_per_cm3": 3.7e+20, "conduction_bottom_at": "zone-boundary point k = (0, 1, 0)", "distance_to_the_next_conduction_band_eV": 0.08, "hole_mass_mₑ": 5.3, "hole_masses_by_direction_mₑ": {"at 21° from the normal to the ab plane": 3.1, "along b": 6.4, "at 9° from [10−1]": 11}, "hole_density_of_states_mass_mₑ": 5.5, "effective_density_of_valence_states_at_300_K_per_cm3": 3.2e+20, "valence_top_at": "zone-boundary point k = (0, 1, 0)", "distance_to_the_next_valence_band_eV": 0.23}, "structure": {"cell": {"a": 8.75, "b": 9.943, "c": 7.127, "beta": 111.96}, "sites": [["K", "4e", 0, 0.1315, 0.25], ["La", "4e", 0, 0.6058, 0.25], ["C", "8f", 0.2381, 0.3847, 0.2739], ["O", "8f", 0.0963, 0.3862, 0.1226], ["O", "8f", 0.1697, 0.2185, 0.6933], ["O", "8f", 0.2228, 0.0121, 0.6105]], "relaxed_in": "r²SCAN", "starting_structure": "a calculated one from the Alexandria database"}, "ground_state": {"method": "r²SCAN", "program": "dft", "energy_above_hull_meV_per_atom": 0, "magnetic_order": "none"}, "notes_on_the_results": {"on_the_method": {"known_error": "We have no test on bands as narrow as its electrons' and holes', whose masses depend strongly on the functional, and whose real carriers often hop as small polarons."}}, "run_times": {"this_property": ["r²SCAN single point with band energies, 5 runs (20 atoms, 36 k-points): from 7 s (bands at 56 k-points) to 19 s (bands at 320 k-points) on 16 vCPUs, summing to 67 s.", "r²SCAN single point with band energies (20 atoms, 36 k-points, bands at 1 k-point): 12 s on 4 vCPUs (Intel Xeon).", "BoltzTraP2, band interpolation and Boltzmann transport (20 atoms, 18 bands, 529 irreducible k-points): 8 s on 4 vCPUs (AMD EPYC).", "Together these used 19 vCPU-minutes."]}}